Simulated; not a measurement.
{"material": "amorphous SiO₂/largely crystalline HfO₂ with an oxide layer of 75% Sc and 25% Y", "family": "dipole layers between amorphous silica and largely crystalline hafnia", "design": {"dopant": "Y", "codopant": "Sc", "share": 75}, "added_cations_1e14_per_cm2": {"Sc": 5.44, "Y": 1.81}, "method": "Learned potentials made this structure. NEP89 quenched the two films, and PET-MAD relaxed them, and then, with every mass set to 25 u, melted the middle of the stack at 5000 K, held it at 3200 K for 4.5 ps, cooled it to 1400 K in 9 ps and then to 100 K, and relaxed it. r²SCAN at 500 eV (PAW, Γ point, dipole correction) then relaxed it for up to 12 steps, towards 0.12 eV/Å. Atoms tagged 0 stayed where the potentials put them, and those tagged 2 moved as one body. The undoped stacks' and crystalline oxides' values were calculated beforehand in the DFT code, with the same PAW files. A threshold shift is the vacuum step of a blank, which is the same stack with a layer of HfO₂, less this stack's.", "check_against_measurements": "This method missed its check: for six elements, differences between mean shifts were 0.32 V off, where 0.25 was allowed and predicting no change gives 0.44. That supports a large change's direction, and not its size. The other quantities are unchecked. Measured with Sc alone, in other stacks: −0.05 V for a whole film of its oxide, with fixed charge taken out (Adachi et al., ECS Transactions 11(4), 157, 2007). Measured with Y alone, in other stacks: −0.14 V for 0.1 nm of its oxide, and −0.22 V for 0.7 nm (Zheng et al., IEEE Transactions on Electron Devices, 2022).", "limits": "There is no silicon channel, gate metal or fixed charge, and the layer was put at the interface by hand. The potentials have no explicit long-range electrostatics. PET-MAD's energies favour large dipoles more than r²SCAN's do, so it probably exaggerates differences between layers. The slab's free faces can set its gap. The melt's height is fixed by an assumed volume for each oxide, which the added thickness mostly repeats.", "note": "This is one small glass. Its step scatters from glass to glass by 0.6 to 1.2 V, depending on the layer, so only the mean of many is a prediction. A state's shares are as the DFT code divides it among the atoms, and another division would give other shares.", "zero_of_the_shifts": "The blank only adds HfO₂ to HfO₂, which should shift nothing, yet its vacuum step lies 0.26 ± 0.05 V from that of the stack with no layer, for an unknown cause. So the zero of these shifts is unsure by about that much, and those from the blank were mostly more negative than the measured ones. This layer's mean shift is negative from the blank and positive from the stack with no layer, so the calculation doesn't show which way it moves a threshold.", "threshold_shift_of_all_cells_V": {"mean": -0.136, "standard_error": 0.066, "cells": 128, "mean_from_the_stack_with_no_layer": 0.129}, "r2SCAN": {"vacuum_step_hafnia_less_silica_eV": -1.926, "slab_gap_eV": 3.871, "highest_filled_state_shares": {"O": 0.94, "Si": 0.02, "Hf": 0.01, "Y": 0.0, "Sc": 0.03}, "lowest_empty_state_shares": {"O": 0.4, "Si": 0.0, "Hf": 0.6, "Y": 0.0, "Sc": 0.0}, "threshold_shift_V": -0.073, "largest_force_left_eV_per_angstrom": 0.551, "dopants": {"Sc": {"effective_coordination_number": 4.39, "oxygen_bond_angstrom": 2.03, "share_of_its_oxygens_on_Si": 0.52, "share_of_its_oxygens_on_Hf": 0.52}, "Y": {"effective_coordination_number": 4.34, "oxygen_bond_angstrom": 2.187, "share_of_its_oxygens_on_Si": 0.25, "share_of_its_oxygens_on_Hf": 0.75}}, "Si_O_Si_bridges": 40, "oxygens_on_one_Si": 16, "O_O_bonds": 0}, "HSE06_on_that_structure": {"vacuum_step_hafnia_less_silica_eV": -2.082, "slab_gap_eV": 4.908}, "structure_from_the_learned_potentials": {"cell_angstrom": [10.5, 10.5, 29.0], "elements": "O O O O Si O O Si O O O Si O O Si O O Si O O O O O O O O O O Si O Si O Si O O Si O Si O O O O Si O Si O O Si O O Si Si Si O O Si O O O O O Si Si O Si Si O Si Si Si O O O O O O O O O O O Hf Hf O Hf Hf O O O O O O O O O O O O O Hf O Hf O Hf O O O Hf O O O O Hf O O O O O Hf O Hf O Hf Hf Hf Hf Hf Hf Hf Hf O O O Hf Hf O O Hf O O O Hf O Hf Y O Sc O O Sc O O Sc O O Y O Sc O O Sc Sc O O", "tags": "10111101010011110011001101001001100010001001010101010111000000010100100111211111222121211122212122222212121112221111221211211111212212222222111211111111111111111111", "positions_angstrom": [[1.07, 1.881, 10.049], [8.316, 8.392, 5.551], [1.397, 4.454, 10.848], [0.794, 9.725, 13.781], [0.106, 2.766, 13.982], [9.964, 7.853, 12.0], [6.318, 6.711, 5.372], [3.95, 1.228, 12.035], [1.421, 1.264, 5.626], [6.607, 0.32, 10.373], [6.534, 1.057, 6.051], [5.37, 5.598, 6.064], [4.315, 9.245, 10.187], [4.096, 5.473, 9.937], [7.889, 10.037, 11.093], [9.138, 2.49, 14.523], [9.181, 1.003, 5.692], [1.27, 0.757, 8.923], [9.399, 0.094, 11.218], [0.167, 2.762, 12.366], [0.269, 9.429, 5.827], [5.67, 9.144, 5.859], [7.366, 9.717, 12.603], [3.026, 7.563, 8.749], [2.613, 5.385, 7.667], [6.238, 4.381, 13.287], [7.86, 4.992, 8.228], [8.038, 2.604, 7.409], [4.653, 4.019, 13.345], [3.978, 0.631, 5.827], [2.709, 4.539, 6.283], [9.175, 6.096, 10.245], [2.84, 8.619, 9.945], [3.137, 3.019, 6.58], [5.168, 0.045, 8.124], [8.206, 8.943, 8.451], [1.595, 9.801, 9.746], [0.126, 0.5, 6.21], [1.202, 4.577, 5.691], [2.591, 0.856, 7.996], [2.497, 0.702, 12.619], [9.595, 8.329, 7.873], [6.825, 8.054, 6.134], [3.648, 5.27, 12.977], [2.78, 1.459, 6.495], [4.145, 1.229, 10.419], [8.992, 4.563, 5.889], [8.972, 6.595, 11.786], [10.44, 6.802, 5.898], [4.206, 2.752, 12.463], [10.389, 5.257, 6.372], [1.91, 0.367, 14.126], [3.793, 6.082, 8.508], [7.431, 6.87, 12.166], [9.567, 3.587, 9.945], [6.239, 10.419, 13.547], [3.939, 5.173, 5.395], [8.042, 10.459, 7.886], [7.034, 8.044, 7.763], [0.086, 0.824, 7.822], [4.993, 6.322, 7.465], [9.786, 8.22, 6.257], [7.77, 4.099, 6.879], [8.056, 8.792, 10.032], [9.235, 4.966, 9.098], [5.121, 0.09, 9.743], [6.305, 4.276, 6.22], [5.329, 0.082, 6.502], [0.405, 3.194, 10.804], [7.97, 1.132, 6.774], [10.423, 5.112, 8.006], [2.251, 7.864, 11.26], [5.236, 3.573, 19.9], [7.786, 2.286, 18.831], [5.703, 7.131, 23.573], [9.638, 7.32, 19.92], [4.947, 1.643, 17.794], [6.597, 3.217, 16.515], [6.99, 10.153, 19.361], [4.389, 3.654, 14.904], [8.466, 1.88, 21.811], [1.746, 8.877, 23.2], [4.332, 0.128, 22.1], [1.952, 10.272, 18.575], [9.58, 3.63, 22.1], [6.125, 5.494, 19.559], [5.744, 5.375, 21.617], [10.152, 5.187, 17.27], [5.918, 9.477, 14.813], [7.84, 5.099, 18.713], [8.145, 7.126, 23.626], [2.893, 0.128, 23.624], [3.217, 5.378, 21.812], [2.861, 4.917, 16.588], [0.452, 7.13, 23.572], [9.82, 3.754, 20.011], [5.703, 3.627, 23.575], [0.495, 8.876, 21.615], [2.894, 3.627, 23.628], [1.745, 5.377, 23.2], [8.145, 0.127, 23.624], [6.998, 8.877, 23.201], [1.119, 1.67, 14.64], [1.746, 1.876, 23.2], [10.014, 8.875, 17.736], [0.494, 5.378, 21.614], [9.687, 10.356, 19.91], [0.734, 8.988, 19.397], [0.972, 7.031, 15.164], [3.216, 1.879, 21.811], [8.468, 8.877, 21.811], [8.465, 5.379, 21.81], [8.372, 3.818, 17.341], [2.753, 2.357, 17.045], [4.7, 9.459, 17.668], [8.158, 4.853, 15.468], [8.144, 3.629, 23.627], [5.744, 1.87, 21.618], [4.564, 3.484, 16.859], [0.493, 1.869, 21.616], [3.127, 6.179, 18.259], [4.526, 0.181, 20.041], [6.996, 1.876, 23.202], [8.277, 8.655, 18.913], [5.371, 8.926, 19.512], [0.066, 5.496, 19.303], [3.301, 0.424, 17.307], [9.918, 5.715, 14.916], [4.331, 3.629, 22.104], [5.986, 1.694, 19.505], [2.894, 7.127, 23.625], [5.744, 8.876, 21.617], [7.176, 8.23, 17.302], [9.582, 0.129, 22.098], [6.996, 5.378, 23.202], [3.216, 8.878, 21.81], [0.453, 3.63, 23.57], [4.332, 7.13, 22.101], [5.704, 0.129, 23.573], [0.452, 0.128, 23.572], [1.561, 7.187, 19.076], [5.542, 8.224, 16.217], [4.369, 7.023, 19.817], [9.582, 7.128, 22.098], [3.097, 6.251, 14.962], [4.894, 0.094, 12.665], [1.231, 3.658, 16.943], [10.073, 2.555, 17.535], [1.801, 4.636, 18.82], [2.701, 5.785, 11.248], [6.612, 1.368, 14.051], [2.822, 10.406, 15.394], [7.263, 3.068, 14.555], [5.387, 6.71, 14.897], [8.736, 7.399, 14.907], [10.207, 8.75, 15.486], [9.409, 5.505, 12.984], [0.445, 9.417, 11.719], [3.59, 7.424, 16.745], [6.88, 7.438, 19.749], [7.099, 6.234, 13.943], [9.668, 1.872, 19.348], [4.999, 5.24, 17.908], [0.724, 4.098, 14.789]]}, "structure_after_r2SCAN": {"cell_angstrom": [10.5, 10.5, 29.0], "elements": "O O O O Si O O Si O O O Si O O Si O O Si O O O O O O O O O O Si O Si O Si O O Si O Si O O O O Si O Si O O Si O O Si Si Si O O Si O O O O O Si Si O Si Si O Si Si Si O O O O O O O O O O O Hf Hf O Hf Hf O O O O O O O O O O O O O Hf O Hf O Hf O O O Hf O O O O Hf O O O O O Hf O Hf O Hf Hf Hf Hf Hf Hf Hf Hf O O O Hf Hf O O Hf O O O Hf O Hf Y O Sc O O Sc O O Sc O O Y O Sc O O Sc Sc O O", "tags": "10111101010011110011001101001001100010001001010101010111000000010100100111211111222121211122212122222212121112221111221211211111212212222222111211111111111111111111", "positions_angstrom": [[0.969, 1.81, 10.104], [8.316, 8.392, 5.551], [1.367, 4.367, 10.785], [0.772, 10.053, 13.621], [-0.031, 3.078, 13.938], [9.947, 8.006, 11.915], [6.318, 6.711, 5.372], [3.927, 1.503, 11.92], [1.421, 1.264, 5.626], [6.555, 0.405, 10.334], [6.534, 1.057, 6.051], [5.37, 5.598, 6.064], [4.29, 9.3, 10.225], [4.087, 5.45, 9.93], [7.825, 10.125, 11.042], [9.064, 2.996, 14.701], [9.181, 1.003, 5.692], [1.27, 0.757, 8.923], [9.313, 0.233, 11.156], [-0.07, 2.862, 12.356], [0.269, 9.429, 5.827], [5.67, 9.144, 5.859], [7.271, 9.803, 12.542], [3.02, 7.544, 8.82], [2.613, 5.385, 7.667], [6.091, 4.777, 13.09], [7.86, 4.992, 8.228], [8.038, 2.604, 7.409], [4.568, 4.232, 13.185], [3.978, 0.631, 5.827], [2.709, 4.539, 6.283], [9.261, 6.176, 10.156], [2.845, 8.622, 10.002], [3.137, 3.019, 6.58], [5.168, 0.045, 8.124], [8.206, 8.943, 8.451], [1.592, 9.795, 9.745], [0.126, 0.5, 6.21], [1.202, 4.577, 5.691], [2.591, 0.856, 7.996], [2.459, 1.125, 12.552], [9.595, 8.329, 7.873], [6.825, 8.054, 6.134], [3.457, 5.405, 12.959], [2.78, 1.459, 6.495], [4.086, 1.301, 10.315], [8.992, 4.563, 5.889], [8.95, 6.747, 11.646], [10.44, 6.802, 5.898], [4.223, 3.073, 12.117], [10.389, 5.257, 6.372], [1.837, 0.73, 14.013], [3.793, 6.082, 8.508], [7.4, 7.06, 11.906], [9.494, 3.582, 9.928], [6.3, 10.821, 13.387], [3.939, 5.173, 5.395], [8.042, 10.459, 7.886], [7.034, 8.044, 7.763], [0.086, 0.824, 7.822], [4.993, 6.322, 7.465], [9.786, 8.22, 6.257], [7.77, 4.099, 6.879], [8.038, 8.858, 10.026], [9.235, 4.966, 9.098], [5.075, 0.14, 9.725], [6.305, 4.276, 6.22], [5.329, 0.082, 6.502], [0.307, 3.167, 10.794], [7.97, 1.132, 6.774], [10.423, 5.112, 8.006], [2.289, 7.87, 11.328], [5.281, 3.878, 19.391], [7.896, 2.51, 18.482], [5.642, 7.444, 23.182], [9.626, 7.609, 19.565], [4.978, 1.896, 17.454], [6.604, 3.449, 16.314], [6.965, 10.485, 19.073], [4.552, 3.553, 14.667], [8.404, 2.192, 21.42], [1.684, 9.189, 22.808], [4.271, 0.441, 21.709], [1.784, 10.714, 18.338], [9.518, 3.943, 21.709], [6.148, 5.821, 19.162], [5.682, 5.687, 21.226], [10.111, 5.46, 16.91], [6.081, 10.176, 14.864], [7.85, 5.362, 18.359], [8.084, 7.439, 23.234], [2.832, 0.44, 23.233], [3.155, 5.691, 21.42], [2.921, 5.291, 16.106], [0.391, 7.442, 23.18], [9.826, 4.065, 19.632], [5.642, 3.94, 23.184], [0.434, 9.189, 21.223], [2.832, 3.94, 23.236], [1.684, 5.69, 22.808], [8.083, 0.44, 23.232], [6.936, 9.189, 22.809], [0.981, 1.97, 14.603], [1.684, 2.188, 22.808], [9.883, 9.163, 17.41], [0.432, 5.691, 21.222], [9.618, 10.637, 19.564], [0.677, 9.284, 19.04], [0.754, 7.407, 14.956], [3.155, 2.192, 21.42], [8.406, 9.19, 21.419], [8.404, 5.691, 21.418], [8.416, 4.008, 17.032], [2.785, 2.764, 16.893], [4.532, 9.785, 17.386], [7.916, 5.279, 15.252], [8.083, 3.942, 23.236], [5.682, 2.182, 21.226], [4.599, 3.793, 16.634], [0.432, 2.181, 21.224], [3.119, 6.541, 17.837], [4.483, 0.485, 19.653], [6.935, 2.188, 22.81], [8.229, 8.965, 18.686], [5.361, 9.209, 19.125], [0.061, 5.8, 18.939], [3.236, 0.804, 17.142], [9.752, 6.021, 14.767], [4.269, 3.942, 21.712], [6.051, 1.963, 19.123], [2.832, 7.44, 23.234], [5.683, 9.188, 21.226], [6.876, 8.517, 17.215], [9.521, 0.441, 21.707], [6.935, 5.69, 22.81], [3.155, 9.19, 21.419], [0.392, 3.942, 23.178], [4.27, 7.442, 21.709], [5.642, 0.441, 23.182], [0.391, 0.441, 23.18], [1.534, 7.518, 18.695], [5.418, 8.683, 15.914], [4.337, 7.354, 19.427], [9.52, 7.441, 21.707], [2.888, 6.842, 14.575], [4.84, 0.414, 12.674], [1.288, 4.017, 16.558], [10.217, 2.849, 17.242], [1.81, 5.001, 18.402], [2.61, 5.765, 11.142], [6.898, 1.79, 13.439], [2.8, 10.766, 15.231], [7.113, 3.468, 14.338], [5.195, 7.329, 14.447], [8.547, 7.709, 14.66], [9.969, 9.11, 15.191], [9.324, 5.664, 12.842], [0.366, 9.605, 11.62], [3.455, 7.846, 16.386], [6.9, 7.713, 19.556], [6.939, 6.607, 13.709], [9.828, 2.148, 19.008], [5.01, 5.662, 17.507], [0.682, 4.459, 14.508]]}, "run_times": ["melt and quench of 2 cells with the learned potential PET-MAD, 64 runs (164 atoms): 3,015 to 5,520 s each on 4 vCPUs (AMD EPYC, Intel Xeon).", "r²SCAN relaxation, 128 runs (164 atoms): 101 to 997 s each on 16 vCPUs (AMD EPYC, Intel Xeon).", "HSE06 single point, 4 runs (164 atoms): 421 to 898 s each on 16 vCPUs (AMD EPYC, Intel Xeon)."]}